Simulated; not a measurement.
{"material": "amorphous Ge₄₇Te₅₃", "family": "infrared chalcogenide glasses", "design": {"base": "Te", "second": "Ge", "second_percent": 47, "third": null, "third_percent": 0, "fourth": null, "fourth_percent": 0}, "nominal_atomic_percent": {"Ge": 47.0, "Te": 53.0}, "method": "One cell of this glass, which learned potentials quenched from the melt and DFT then relaxed. One cell's values scatter about the glass's. The melts were cooled under a load, which was chosen to bring six trial glasses near their measured densities. So fast a quench leaves more disorder than a real glass has, and the composition may really crystallise or unmix. VASP then calculated the cells in r²SCAN+rVV10 at one k-point, without spin. A cell counts as relaxed if no force is over 0.15 eV/Å. A learned potential proposes how the ions follow a strain or a field, and directions in which it slides are pinned. That can leave one cell's modulus a fifth too high. The moduli are Voigt's averages, an upper bound. Neighbours are counted within 0.4 Å of the sum of their covalent radii but not across four-membered rings, and their means are over the atoms. The mean bond length averages each kind of bond's median. The formation energy is from the elements' crystals and molecules, whose runs had their own cutoff and k-meshes, with no correction. The electrons' responses are plain r²SCAN's. The spectrum is of independent electrons on a finer mesh, with the empty bands raised by HSE06's shift. Tauc's line is fitted where α is 100,000 to 400,000 per cm. The index is at 1550 nm, from that spectrum alone. The index leaves out the defects' absorption, below the Tauc gap or under 0.25 eV in r²SCAN. A nearly gapless cell's index can be a fifth from the others'.", "check_against_measurements": {"summary": "Against measurements on chalcogenide films and glasses, this method's mean error, and its root-mean-square error in a change, were: density 3% low and 4% (32 cases, and 1 with no value); Young's modulus 14% low and 20% (32 cases); index 7% high and 11% (18 cases); dielectric constant κ 4% high and 24% (8 cases, and 2 with no value); Tauc gap 22% low and 29% (27 cases). Over amorphous materials of all sorts, they were 1% high and 2% for 50 bond lengths, and 1% high and 13% for 53 coordination numbers. Between like materials the Tauc gap did no better than predicting no change. There were too few cases to judge dielectric constant κ. No formation energy or thermal conductivity was compared.", "properties": {"density": {"bar": "met", "least_change_taken_as_resolved": "10%"}, "Young's modulus": {"bar": "missed, with an error in a change of 20%, against a bar of 13% and 44% for predicting no change", "least_change_taken_as_resolved": "22%"}, "refractive index": {"bar": "missed, with an error in a change of 11%, against a bar of 3.5% and 22% for predicting no change", "least_change_taken_as_resolved": "13%"}, "mean bond length": {"bar": "missed, with an error in a change of 2.7% among films, against a bar of 2% and 22% for predicting no change", "least_change_taken_as_resolved": "4%"}, "mean coordination number": {"bar": "missed, with an error in a change of 13% (15% among films), against a bar of 10% and 69% for predicting no change", "least_change_taken_as_resolved": "17%"}}, "failed": {"Tauc gap, between like materials": "an error in a change of 29%, against a bar of 9% and 24% for predicting no change"}}, "atoms_in_the_cell": {"Ge": 47, "Te": 53}, "density_g_per_cm3": 5.519, "youngs_modulus_gpa": 26.795, "mean_coordination": 3.0, "mean_bond_length_angstrom": 2.712, "formation_energy_ev_per_atom": 0.061, "bulk_modulus_gpa": 19.267, "shear_modulus_gpa": 10.564, "failures": [], "structure_from_the_learned_potential": {"cubic_cell_side_angstrom": 14.332, "positions_angstrom": {"Ge": [[9.394, 4.986, 0.239], [8.903, 0.251, 3.414], [11.515, 1.054, 10.703], [11.687, 13.046, 1.358], [13.764, 11.151, 7.876], [5.405, 4.139, 2.106], [4.158, 11.871, 0.896], [9.383, 8.167, 4.644], [6.283, 0.538, 9.098], [11.338, 3.057, 7.044], [10.609, 6.476, 10.268], [9.117, 8.524, 10.481], [14.212, 5.289, 0.227], [6.09, 13.574, 12.479], [2.823, 8.018, 4.579], [12.457, 0.295, 3.973], [9.448, 10.241, 3.182], [0.602, 12.646, 13.065], [4.631, 13.908, 5.952], [1.635, 6.669, 9.667], [5.753, 6.62, 1.555], [3.424, 3.558, 9.294], [2.295, 5.59, 0.757], [8.319, 2.483, 11.642], [13.628, 9.499, 4.308], [8.585, 12.442, 6.659], [5.033, 4.169, 5.737], [14.269, 7.511, 11.376], [7.717, 11.441, 1.911], [6.318, 0.501, 2.943], [0.544, 3.281, 7.237], [2.499, 12.557, 4.944], [2.396, 11.653, 2.62], [9.426, 9.669, 8.254], [6.523, 6.008, 9.204], [8.787, 3.422, 7.074], [0.604, 0.836, 6.683], [2.95, 12.425, 9.393], [12.33, 10.816, 11.383], [3.716, 13.271, 11.66], [13.88, 3.855, 3.342], [6.257, 6.457, 12.612], [1.538, 9.855, 7.62], [11.685, 7.975, 14.196], [2.146, 1.473, 0.792], [8.995, 12.795, 10.951], [7.132, 7.233, 5.241]], "Te": [[6.217, 10.506, 0.008], [13.043, 4.807, 6.162], [12.964, 6.781, 2.005], [3.065, 11.053, 12.954], [8.944, 13.492, 0.843], [3.784, 7.662, 0.084], [10.189, 5.93, 3.463], [13.846, 2.785, 0.647], [10.39, 12.139, 8.654], [9.116, 1.496, 9.336], [8.573, 5.072, 11.821], [2.091, 5.245, 3.345], [7.24, 10.234, 6.877], [9.74, 10.364, 12.247], [5.787, 1.85, 11.681], [3.585, 10.423, 6.051], [5.915, 3.356, 8.147], [11.165, 8.798, 6.431], [13.839, 9.43, 13.268], [5.303, 7.241, 7.11], [7.626, 4.791, 4.415], [5.739, 8.475, 3.392], [0.545, 7.866, 6.224], [10.696, 2.222, 3.294], [1.824, 0.727, 12.466], [3.738, 5.611, 10.941], [9.123, 6.016, 7.978], [10.295, 12.294, 4.654], [1.418, 9.236, 2.513], [3.774, 3.659, 14.223], [4.372, 1.774, 4.42], [12.213, 0.595, 6.822], [14.192, 12.04, 5.281], [0.322, 12.965, 9.621], [7.986, 7.359, 0.32], [6.063, 12.246, 3.777], [10.349, 1.79, 13.065], [3.581, 0.475, 8.268], [2.618, 4.863, 7.0], [7.543, 3.124, 0.877], [0.58, 13.079, 1.418], [4.768, 0.075, 0.702], [12.634, 8.42, 9.525], [0.634, 1.469, 4.034], [6.514, 8.485, 10.775], [11.644, 10.334, 1.758], [11.956, 3.558, 9.645], [2.773, 9.077, 9.735], [12.228, 13.202, 13.033], [7.442, 0.408, 6.39], [6.541, 12.226, 9.979], [0.418, 3.279, 9.867], [12.671, 5.679, 12.489]]}}, "structure_relaxed_by_dft": {"cubic_cell_side_angstrom": 14.521, "positions_angstrom": {"Ge": [[9.628, 5.328, 0.738], [8.923, 0.266, 3.552], [11.846, 1.234, 10.758], [11.787, 13.274, 1.456], [13.977, 11.194, 8.038], [5.574, 4.187, 2.203], [4.083, 12.014, 0.902], [9.329, 8.311, 4.668], [6.464, 0.512, 9.413], [11.663, 2.987, 7.152], [10.667, 6.477, 10.253], [9.27, 8.619, 10.581], [14.409, 5.425, 0.095], [6.104, 13.709, 12.74], [2.784, 8.105, 4.626], [12.6, 0.22, 4.13], [9.481, 10.357, 3.098], [0.555, 12.931, 13.372], [4.833, 14.073, 6.21], [1.625, 6.634, 9.861], [5.723, 6.736, 1.65], [3.462, 3.748, 9.193], [2.324, 5.58, 0.667], [8.543, 2.476, 11.908], [13.802, 9.538, 4.319], [8.621, 12.59, 6.699], [5.031, 4.077, 5.823], [14.51, 7.689, 11.577], [7.717, 11.668, 1.893], [6.227, 0.651, 2.961], [0.729, 3.433, 7.154], [2.427, 12.794, 5.108], [2.405, 11.819, 2.754], [9.486, 9.811, 8.323], [6.584, 5.989, 9.369], [9.111, 3.333, 7.243], [0.9, 1.007, 6.521], [3.057, 12.443, 9.556], [12.6, 10.964, 11.355], [3.738, 13.396, 11.828], [13.934, 3.929, 3.236], [6.64, 6.319, 12.816], [1.556, 9.865, 7.677], [11.801, 8.049, 14.276], [2.092, 1.521, 0.747], [9.237, 12.925, 11.064], [7.031, 7.371, 5.322]], "Te": [[6.196, 10.723, 14.487], [13.251, 4.78, 6.074], [13.177, 6.928, 1.858], [2.815, 11.256, 13.183], [9.014, 13.721, 0.905], [3.831, 7.643, 0.015], [10.144, 6.014, 3.576], [14.02, 2.882, 0.46], [10.491, 12.307, 8.649], [9.361, 1.548, 9.513], [9.048, 5.107, 12.097], [1.983, 5.291, 3.26], [7.224, 10.423, 7.053], [9.962, 10.489, 12.299], [5.912, 1.854, 11.878], [3.524, 10.532, 6.028], [5.959, 3.39, 8.213], [11.154, 8.863, 6.475], [13.899, 9.685, 13.44], [5.4, 7.509, 7.41], [7.43, 4.866, 4.434], [5.609, 8.653, 3.455], [0.44, 7.927, 6.309], [10.82, 2.162, 3.494], [1.851, 0.673, 12.586], [3.769, 5.55, 11.088], [9.118, 5.975, 8.024], [10.303, 12.429, 4.662], [1.453, 9.37, 2.577], [3.788, 3.584, 14.405], [4.229, 1.716, 4.717], [12.724, 0.57, 7.035], [14.336, 12.065, 5.354], [0.437, 13.016, 9.739], [8.0, 7.485, 0.434], [6.13, 12.523, 3.811], [10.826, 1.839, 13.283], [3.786, 0.368, 8.587], [2.678, 5.212, 6.93], [7.768, 3.383, 0.879], [0.536, 13.215, 1.487], [4.666, 0.064, 0.75], [12.952, 8.733, 9.701], [0.506, 1.513, 3.896], [6.712, 8.442, 11.104], [11.706, 10.503, 1.693], [12.349, 3.707, 9.714], [3.027, 8.889, 9.599], [12.429, 13.76, 13.284], [7.531, 0.41, 6.553], [6.729, 12.378, 10.273], [0.597, 3.202, 9.833], [12.822, 5.866, 12.577]]}}, "run_times": ["melt and quench on a learned NEP in LAMMPS, and an anneal on PET-MAD-S 1.6, 6 runs (100 atoms): 1,084 to 1,390 s each on 4 vCPUs (AMD EPYC, Intel Xeon).", "r²SCAN+rVV10 relaxation in VASP, 6 runs (100 atoms): 621 to 881 s each on 16 vCPUs (AMD EPYC, Intel Xeon).", "r²SCAN response to a field in VASP, with no result, 3 runs: 65 to 154 s each on 16 vCPUs (AMD EPYC, Intel Xeon).", "r²SCAN+rVV10 elastic constants in VASP, 5 runs (100 atoms): 670 to 1,339 s each on 16 vCPUs (AMD EPYC, Intel Xeon).", "HSE06 levels in VASP, 4 runs (100 atoms): 157 to 227 s each on 16 vCPUs (AMD EPYC, Intel Xeon).", "r²SCAN optical spectrum in VASP, 4 runs (100 atoms): 340 to 856 s each on 16 vCPUs (AMD EPYC, Intel Xeon).", "r²SCAN response to a field in VASP (100 atoms): 3,559 s on 16 vCPUs (AMD EPYC).", "r²SCAN+rVV10 force constants in VASP (100 atoms): 841 s on 16 vCPUs (AMD EPYC).", "r²SCAN+rVV10 elastic constants in VASP, with no result: 247 s on 16 vCPUs (Intel Xeon)."]}